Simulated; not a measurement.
{"formula": "CsMnHP3O10", "space_group": "C2", "property": "effective masses", "method": {"name": "r²SCAN+U without spin–orbit coupling or phonons, as the bare bands' conductivity masses, averaged over each edge's carriers at 300 K", "program": "The DFT code and BoltzTraP2 26.3.1"}, "notes": ["A carrier's mass is the harmonic mean over directions.", "The distance to the next band is the least at one k-point, among the states within 0.1 eV of the edge.", "The moments are held in their order, which a real crystal may have lost at 300 K. Another order, even of nearly the same energy, can halve or double a heavy mass.", "Values are capped at 50 mₑ. A heavier mass is only rough, and the interpolation's noise can make it far too light.", "These masses can depend strongly on the U, and with the same U two codes differed by a quarter in one of our tests. Real carriers in such a crystal may hop as small polarons, which are left out.", "The remaining notes are on the crystal's structure and ground state.", "In our tests on oxides, the gap in r²SCAN with a U missed measured ones by 0.5 eV on average, and was about as often too wide as too narrow.", "r²SCAN+U can choose the wrong magnetic order, or give one to a crystal that really has none."], "caution": "Some of these results are doubtful; see the notes after them.", "structure": {"cell": {"a": 8.998, "b": 8.678, "c": 6.55, "beta": 113.43}, "sites": [["Cs", "2a", 0, 0, 0], ["Mn", "2b", 0, 0.6671, 0.5], ["H", "2b", 0, 0.2516, 0.5], ["P", "2a", 0, 0.5675, 0], ["P", "4c", 0.177, 0.3836, 0.3931], ["O", "4c", 0.0532, 0.2563, 0.359], ["O", "4c", 0.0653, 0.6553, 0.8584], ["O", "4c", 0.1414, 0.4526, 0.1493], ["O", "4c", 0.1492, 0.8314, 0.5204], ["O", "4c", 0.1634, 0.5139, 0.5408]], "relaxed_in": "r²SCAN+U (U = 1.7 eV on Mn)", "starting_structure": "a measured one from the Crystallography Open Database"}, "values": {"electron_mass_mₑ": 0.88, "electron_masses_by_direction_mₑ": {"along a": 0.58, "along b": 0.59, "normal to the ab plane": "over 50"}, "electron_density_of_states_mass_mₑ": 1.6, "effective_density_of_conduction_states_at_300_K_per_cm3": 5.1e+19, "distance_to_the_next_conduction_band_of_its_spin_eV": 2.68, "hole_mass_mₑ": 5.0, "hole_masses_by_direction_mₑ": {"along a": 3.4, "along b": 3.4, "normal to the ab plane": "over 50"}, "hole_density_of_states_mass_mₑ": 4.5, "effective_density_of_valence_states_at_300_K_per_cm3": 2.4e+20, "distance_to_the_next_valence_band_of_its_spin_eV": 0.92}, "ground_state": {"method": "r²SCAN+U", "program": "dft", "energy_above_hull_meV_per_atom": 0, "magnetic_order": "antiferromagnetic"}, "notes_on_the_results": {"notes": ["Electrons: 0.58 mₑ along a, 0.59 along b and over 100000 normal to the ab plane, with a harmonic mean of 0.88. Their density-of-states mass, with all bands and valleys, is 1.60 mₑ. At the edge's own wavevector, the next band of its spin lies 2.79 eV higher. Among the states within 0.1 eV of the edge, that vertical distance falls to about 2.68 eV.", "Holes: 3.38 mₑ along a, 3.40 along b and 77 normal to the ab plane, with a harmonic mean of 4.97. Their density-of-states mass, with all bands and valleys, is 4.48 mₑ. At the edge's own wavevector, the next band of its spin lies 1.10 eV lower. Among the states within 0.1 eV of the edge, that vertical distance falls to about 0.92 eV.", "The gap of these bands, 1.21 eV, is well under HSE06's, 2.85, but HSE06 can overstate the gaps of such compounds, so either may be the nearer.", "The magnetic cell is twice as large as the crystal's primitive cell. That folds the bands, so the next band can be the same one, brought from another wavevector."], "on_the_method": {"known_error": "We have no test on magnets or on bands as narrow as its holes', whose masses depend strongly on the functional and the U, and whose real carriers often hop as small polarons."}}, "run_times": {"this_property": ["r²SCAN+U single point with band energies, 6 runs (32 atoms, 96 k-points, spin-polarised): from 29 s (bands at 1 k-point) to 4.2 min (bands at 320 k-points) on 16 vCPUs (AMD EPYC), summing to 16 min.", "BoltzTraP2, band interpolation and Boltzmann transport (32 atoms, 4 bands, 486 irreducible k-points): 5 s on 4 vCPUs (AMD EPYC).", "Together these used 4.3 vCPU-hours."]}}